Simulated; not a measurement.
{"formula": "MgCdS2", "space_group": "Pna2_1", "property": "orbital make-up of the electronic states", "method": {"name": "r²SCAN, with Löwdin's projections of the states", "program": "our DFT code", "known_error": "In our tests on 61 crystals, our DFT code and VASP agreed within 0.05 eV on a centre and 1 point on a share nine times in ten, but another choice of orbitals often changes a share by 10 to 60% of itself, and typically moves a centre by 0.1 eV, or by 0.3 for an early metal's d and 0.7 for a metal's p."}, "notes": ["Our DFT code projects the states on free atoms' orbitals, made orthogonal by Löwdin's method, and our own script averages over energy, so counts and shares are approximate.", "A shell's centre is the mean energy of the middle 80% of its filled states, over all its element's atoms, and its marks are the means around their 10% and 90% points. Its count includes its share of the bonds, so a formally empty shell has one too.", "In our tests against measurement (in arXiv:1505.05245 and arXiv:2007.11150), r²SCAN put the d states of Zn and Cd 1.6 to 3.2 eV too high.", "Energies are from the valence-band top, and states are counted down to −17 eV. A shell may have gaps between its marks, so its centre is a mean and needn't be a level. Weight in a distant band can pull a mark far out, and the centre too.", "The shares of the highest filled and the lowest empty state are means over any states that are degenerate with them. Those within 0.3 eV can differ, since a flatter band nearby can outweigh that state.", "The remaining notes are on the crystal's structure and ground state.", "The gap in r²SCAN is typically 20 to 30% too narrow, by our tests."], "caution": "Some of these results are doubtful; see the notes after them.", "structure": {"cell": {"a": 7.085, "b": 8.175, "c": 6.623}, "sites": [["Mg", "4a", 0.0823, 0.1255, 0], ["Cd", "4a", 0.0853, 0.6244, 0.0002], ["S", "4a", 0.0766, 0.1184, 0.37], ["S", "4a", 0.0893, 0.6317, 0.3858]], "relaxed_in": "r²SCAN", "starting_structure": "a calculated one from the Alexandria database"}, "values": {"filled_shells": {"Cd 4d": {"electrons_per_atom": 10.0, "centre_eV": -7.12, "lower_mark_eV": -7.3, "upper_mark_eV": -6.7}, "S 3p": {"electrons_per_atom": 5.4, "centre_eV": -1.58, "lower_mark_eV": -3.4, "upper_mark_eV": -0.4}}, "shares_within_0.3_eV_of_the_valence_band_top_percent": {"S 3p": 94, "Cd 4d": 4, "the rest": 2}, "shares_within_0.3_eV_of_the_conduction_band_bottom_percent": {"S 3p": 9, "the rest": 91}, "shares_of_the_highest_filled_state_percent": {"S 3p": 95, "Cd 4d": 4, "the rest": 2}, "shares_of_the_lowest_empty_state_percent": {"S 3p": 4, "the rest": 96}}, "ground_state": {"method": "r²SCAN", "program": "our DFT code", "energy_above_hull_meV_per_atom": 11, "magnetic_order": "none"}, "notes_on_the_results": {"notes": ["The rest of the states lies in shells that aren't named, such as most elements' outer s, or in no orbital, as between the atoms. At the conduction-band bottom it is so large that the named shells are a poor description. Most metals' empty p shells aren't projected on, so their neighbours' counts and shares take in part of that weight."]}, "run_times": {"this_property": ["Our DFT code, r²SCAN single point with density of states (16 atoms, 48 k-points, 504-point k-mesh for the density of states): 52 s on 16 vCPUs (AMD EPYC)."]}}